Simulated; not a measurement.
{"material": "amorphous As₃₆Ga₆Te₅₈", "nominal_atomic_percent": {"As": 36.0, "Ga": 6.0, "Te": 58.0}, "how_its_cells_were_made": "A learned potential (a NEP) cooled 6 melts of about 100 atoms (starting temperature 1200 K) at 0.7 K/ps, under 0.3 GPa, and another, PET-MAD, annealed them. VASP, in r²SCAN+rVV10 without spin, then relaxed each glass's atoms and volume at 0 K. The melts were cooled under a load, which was chosen to bring six trial glasses near their measured densities. So fast a quench leaves more disorder than a real glass has, and the composition may really crystallise or unmix.", "cells": 6, "density": {"method": "The volume that VASP's r²SCAN+rVV10 gave after the learned potential's quench.", "known_error": "It was about 4% under the measured density in 32 chalcogenide glasses and films.", "g_per_cm3": 5.38}, "thermal_conductivity": {"method": "Calculated by the harmonic theory of Allen and Feldman, in r²SCAN+rVV10 without spin, by our plane-wave PAW DFT code. That relaxed each cell's atoms again at its volume, to 0.003 eV/Å, and found its force constants by perturbation theory, at 420 eV and Γ. They were interpolated to 4×4×4 wavevectors, with the long-ranged forces of the Born charges. Those forces are left out in cells 3, 4, 5 and 6, where the filled and empty levels at that k-point, which may be a defect's, lie within 0.5 eV, and the levels there are smeared by 0.05 eV. A mode's diffusivity sums its couplings to the others by the heat flux, and we gave that sum's delta function a Gaussian's standard deviation of 0.29 to 0.31 meV, which is four spacings of the lower half of the modes. The modes have Bose–Einstein statistics, and the structure is frozen at every temperature. Anharmonicity, the long free paths of sound waves, any electrons' heat and a film's interfaces are left out.", "known_error": "It usually reads low, and it failed its check on changes. For about 35 chalcogenide glasses and films at room temperature, it gave a median of about 0.75 of the measured value, and 0.6 to 1.15 for eight in ten. Most bulk selenides read about 0.7, as did Ge₂Sb₂Te₅, the best-measured film, while one laboratory's films and two Te-rich glasses mostly read high. It followed the changes among bulk Ge–Ga–Se glasses, but among like tellurides it did worse than assuming none. Other temperatures are unchecked, and many such glasses soften or crystallise below 600 K.", "numerical_tests": "In tests on about ten chalcogenide cells, another k-point moved the value at 300 K by up to 4%, and the recommended 500 eV by about 1% at most. Leaving out the Born charges' forces lowered it by 2 to 6%. VASP's force constants, with our own sum, gave 7% more in one cell. Twice the atoms moved GeSe₂'s by −1 ± 3%.", "cautions": ["Some of these results are doubtful; see the notes after them."], "at_300_k_w_per_m_k": 0.139, "its_standard_error_over_the_cells": 0.002, "by_cell_at_300_k_w_per_m_k": {"1": 0.139, "2": 0.135, "3": 0.142, "4": 0.136, "5": 0.135, "6": 0.148}, "thermal_diffusivity_at_300_k_mm2_per_s": 0.113, "by_temperature_w_per_m_k": {"100 K": 0.131, "150 K": 0.136, "200 K": 0.138, "250 K": 0.139, "300 K": 0.139, "400 K": 0.14, "500 K": 0.14, "600 K": 0.14}, "notes_on_the_results": {"cautions": ["In cells 2 and 3, some interpolated modes away from Γ are imaginary, and are left out."]}}, "minimum_thermal_conductivity": {"method": "Cahill and Pohl's formula, for comparison, with the speeds of sound from Voigt's averages of VASP's r²SCAN+rVV10 elastic constants. For those a learned potential proposed how the ions follow a strain.", "known_error": "It reads high. For about 35 chalcogenides, the value at 300 K was a median 1.3 times the measured one, and 1.1 to 2.1 for eight in ten. Such cells' Young's moduli average about 14% under the measured ones, so the speeds are probably a little low.", "longitudinal_and_transverse_speeds_km_per_s": [2.3, 1.24], "at_300_k_w_per_m_k": 0.26, "at_high_temperature_w_per_m_k": 0.26}, "thermodynamics": {"method": "Our harmonic sums over the same r²SCAN+rVV10 modes of our DFT code, at constant volume.", "known_error": "They weren't checked against measurements. They leave out anharmonicity, expansion, the glass transition and the configurational entropy.", "heat_capacity_j_per_g_k": {"100 K": 0.184, "150 K": 0.209, "200 K": 0.22, "250 K": 0.226, "300 K": 0.229, "400 K": 0.233, "500 K": 0.234, "600 K": 0.235}, "vibrational_entropy_at_300_k_j_per_k_and_mole_of_atoms": 46.3, "zero_point_energy_mev_per_atom": 21.2}, "vibrations": {"method": "Our sums over the same harmonic r²SCAN+rVV10 modes and Allen–Feldman diffusivities of our DFT code, with the cells pooled. A participation ratio is 1 where all atoms share a mode's energy equally.", "known_error": "They weren't checked against measurements. In four cells of various glasses, VASP's wavenumbers agreed within about 5 cm⁻¹ (root mean square). So small a cell describes the lowest band poorly, and overstates a localised mode's participation ratio.", "columns": ["per cent of the modes", "their mean diffusivity in mm²/s", "per cent of the conductivity at 300 K", "their mean participation ratio at Γ", "per cent of the infrared intensity at Γ, by the Born charges of cells 1 and 2"], "by_wavenumber_per_cm": {"0 to 20": [3.1, 0.477, 13.7, 0.39, 1.4], "20 to 40": [11.5, 0.274, 28.8, 0.44, 4.6], "40 to 60": [14.5, 0.191, 25.3, 0.45, 8.0], "60 to 80": [14.1, 0.132, 17.0, 0.43, 8.8], "80 to 100": [10.5, 0.079, 7.5, 0.36, 7.3], "100 to 120": [4.9, 0.028, 1.3, 0.16, 7.1], "120 to 140": [4.0, 0.019, 0.7, 0.11, 13.3], "140 to 160": [4.0, 0.017, 0.6, 0.09, 7.7], "160 to 180": [6.5, 0.021, 1.2, 0.11, 10.6], "180 to 200": [10.6, 0.023, 2.1, 0.15, 13.8], "200 to 220": [9.4, 0.021, 1.6, 0.14, 9.2], "220 to 240": [5.2, 0.008, 0.3, 0.06, 7.3], "240 to 260": [1.6, 0.003, 0.0, 0.03, 1.0], "260 to 280": [0.1, 0.0, 0.0, 0.02, 0.0]}}, "run_times": ["r²SCAN+rVV10 relaxation, perturbation theory with a field and Allen–Feldman sums in our DFT code, 2 runs (100 atoms): 3,942 to 4,114 s each on 16 vCPUs (AMD EPYC).", "r²SCAN+rVV10 relaxation, perturbation theory and Allen–Feldman sums in our DFT code, 4 runs (100 atoms): 4,088 to 4,194 s each on 16 vCPUs (AMD EPYC)."]}